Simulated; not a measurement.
{"formula": "Mg2HF3", "space_group": "Amm2", "property": "effective masses", "method": {"name": "r²SCAN without spin–orbit coupling or phonons, as the bare bands' conductivity masses, averaged over each edge's carriers at 300 K", "program": "The DFT code and BoltzTraP2 26.3.1", "known_error": "In our tests against HSE06 with spin–orbit coupling, r²SCAN's mean masses were 8% off for the electrons of 12 semiconductors and 13% off for the holes of nine, which were mostly too light."}, "notes": ["A carrier's mass is the harmonic mean over directions.", "The distance to the next band is the least at one k-point, among the states within 0.1 eV of the edge.", "Coordinates of k are in the reciprocal axes of the conventional cell.", "The remaining notes are on the crystal's structure and ground state.", "The gap of a halide in r²SCAN is typically 25 to 35% too narrow, by our tests."], "values": {"electron_mass_mₑ": 0.64, "electron_masses_by_direction_mₑ": {"along a": 0.36, "along b": 1.0, "along c": 1.2}, "electron_density_of_states_mass_mₑ": 0.76, "effective_density_of_conduction_states_at_300_K_per_cm3": 1.7e+19, "conduction_bottom_at": "zone-boundary point k = (0.5, 0, 0)", "distance_to_the_next_conduction_band_eV": 3.85, "hole_mass_mₑ": 1.7, "hole_masses_by_direction_mₑ": {"along a": 0.8, "along c": 3.6, "along b": 4.3}, "hole_density_of_states_mass_mₑ": 2.1, "effective_density_of_valence_states_at_300_K_per_cm3": 7.9e+19, "valence_top_at": "zone-boundary point k = (0.5, 0, 0)", "distance_to_the_next_valence_band_eV": 2.96}, "structure": {"cell": {"a": 3.039, "b": 6.556, "c": 6.443}, "sites": [["Mg", "2a", 0, 0, 0], ["Mg", "2b", 0.5, 0, 0.4922], ["H", "2a", 0, 0, 0.3], ["F", "2a", 0, 0, 0.6924], ["F", "4e", 0.5, 0.1971, 0.9972]], "relaxed_in": "r²SCAN", "starting_structure": "a calculated one from the Open Quantum Materials Database"}, "ground_state": {"method": "r²SCAN", "program": "dft", "energy_above_hull_meV_per_atom": 14, "magnetic_order": "none"}, "run_times": {"this_property": ["r²SCAN single point with band energies, 5 runs (6 atoms, 128 k-points): from 9 s (bands at 251 k-points) to 13 s (bands at 264 k-points) on 4 vCPUs (Intel Xeon), summing to 55 s.", "BoltzTraP2, band interpolation and Boltzmann transport (6 atoms, 2 bands, 629 irreducible k-points): 9 s on 4 vCPUs (AMD EPYC).", "Together these used 4.3 vCPU-minutes."]}}